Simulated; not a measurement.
{"formula": "Sr3CaIr", "space_group": "C2/c", "property": "orbital make-up of the electronic states", "method": {"name": "r²SCAN+rVV10, with Löwdin's projections of the states", "program": "our DFT code", "known_error": "In our tests on 61 crystals, our DFT code and VASP agreed within 0.05 eV on a centre and 1 point on a share nine times in ten, but another choice of orbitals often changes a share by 10 to 60% of itself, and typically moves a centre by 0.1 eV, or by 0.3 for an early metal's d and 0.7 for a metal's p."}, "notes": ["Our DFT code projects the states on free atoms' orbitals, made orthogonal by Löwdin's method, and our own script averages over energy, so counts and shares are approximate.", "A shell's centre is the mean energy of the middle 80% of its filled states, over all its element's atoms, and its marks are the means around their 10% and 90% points. Its count includes its share of the bonds, so a formally empty shell has one too.", "Energies are from the Fermi level, and states are counted down to −12 eV. A shell may have gaps between its marks, so its centre is a mean and needn't be a level. Weight in a distant band can pull a mark far out, and the centre too.", "Densities of states are of both spins, and are converged to about 5%, except beside narrow peaks and in dips. Those at the Fermi level are averaged over about 0.1 eV, so beside a steep edge they take in its tail.", "The rest of the states lies in shells that aren't named, such as most elements' outer s, or in no orbital, as between the atoms. Most metals' empty p shells aren't projected on, so their neighbours' counts and shares take in part of that weight.", "The empty d shells of Sr and Ca are projected on for the shares, and not for the counts.", "The d shells of Sr and Ca are wide enough to take in part of the neighbours' states, so their weight at the Fermi level can be too high.", "These states are calculated without spin–orbit coupling, which would split Ir 5d."], "values": {"filled_shells": {"Ir 5d": {"electrons_per_atom": 9.0, "centre_eV": -1.75, "lower_mark_eV": -2.1, "upper_mark_eV": -1.4}}, "states_at_the_fermi_level_per_eV_per_atom": 0.55, "mean_states_per_eV_per_atom_in_ranges_from_the_fermi_level": {"−1.5 to 0 eV": 0.68, "−0.3 to 0 eV": 0.59, "0 to 0.3 eV": 0.54, "0 to 1.5 eV": 0.88}, "shares_at_the_fermi_level_percent": {"Sr 4d": 58, "Ca 3d": 11, "Ir 5d": 6, "the rest": 26}, "states_at_the_fermi_level_per_eV_per_atom_of_its_element": {"Sr 4d": 0.53, "Ca 3d": 0.29, "Ir 5d": 0.16}}, "structure": {"cell": {"a": 13.717, "b": 8.921, "c": 13.703, "beta": 98.64}, "sites": [["Sr", "8f", 0.1118, 0.235, 0.1373], ["Sr", "8f", 0.1204, 0.4555, 0.8742], ["Sr", "8f", 0.1374, 0.2451, 0.6125], ["Ca", "8f", 0.131, 0.0486, 0.8756], ["Ir", "4c", 0.25, 0.25, 0], ["Ir", "4e", 0, 0.7716, 0.25]], "relaxed_in": "r²SCAN+rVV10", "starting_structure": "a calculated one from the Alexandria database"}, "ground_state": {"method": "r²SCAN+rVV10", "program": "our DFT code", "energy_above_hull_meV_per_atom": 67, "magnetic_order": "none"}, "notes_on_the_results": {"notes": ["Within 1.5 eV of the Fermi level the density of states, per eV and atom and averaged over about 0.1 eV, is highest (1.68) at the lower end of that range. Within 1.5 eV of the Fermi level it is lowest (0.46) at −0.75 eV."]}, "run_times": {"this_property": ["Our DFT code, r²SCAN+rVV10 single point with density of states, 2 runs (20 atoms, 75 k-points, 405-point k-mesh for the density of states): 3.0 to 4.2 min each on 16 vCPUs (Intel Xeon).", "Of these, the runs added for the analysis of the shells (methods run: r²SCAN+rVV10) used 49 vCPU-minutes.", "Of these, the runs added for the analysis of the Fermi level (methods run: r²SCAN+rVV10) used 67 vCPU-minutes.", "A calculation may also rest on runs that weren't added for it."]}}